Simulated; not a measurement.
{"formula": "Cu2CoF6", "space_group": "Cc", "property": "refractive index and optical absorption", "method": {"name": "r²SCAN+U by independent particles, moved to HSE06's gap, without excitons, local fields, phonons or spin–orbit coupling", "program": "dft", "known_error": "We have no test on magnets, and in our tests on 54 other crystals with direct gaps over 1.2 eV, it missed the refractive index measured below the gap by 3% on average."}, "notes": ["The onsets share the error of HSE06's gap. In our tests on 44 magnetic insulators of 3d metals, HSE06 missed the measured gap, mostly an edge of absorption, by 0.7 eV on average, and was usually too wide.", "Coordinates of k are in the reciprocal axes of the conventional cell.", "The remaining notes are on the crystal's structure and ground state.", "r²SCAN+U can choose the wrong magnetic order, or give one to a crystal that really has none.", "With a U, an order of the d orbitals can distort a crystal far more than it really does."], "caution": "Some of these results are doubtful; see the notes after them.", "structure": {"cell": {"a": 8.844, "b": 10.19, "c": 5.039, "beta": 110.95}, "sites": [["Cu", "4a", 0, 0.0965, 0], ["Cu", "4a", 0.2231, 0.403, 0.7698], ["Co", "4a", 0.361, 0.0962, 0.6315], ["F", "4a", 0.0007, 0.2759, 0.0346], ["F", "4a", 0.0005, 0.4415, 0.5499], ["F", "4a", 0.2226, 0.0568, 0.2189], ["F", "4a", 0.2238, 0.2234, 0.7384], ["F", "4a", 0.2652, 0.4113, 0.3125], ["F", "4a", 0.4581, 0.4112, 0.9563]], "relaxed_in": "r²SCAN+U (U = 2.3 eV on Co)", "starting_structure": "a calculated one from the Alexandria database"}, "values": {"refractive_index_at_long_wavelengths": 1.62, "electronic_permittivity": 2.64, "refractive_index_at_589_nm": 1.66, "refractive_index_at_589_nm_by_polarisation": {"at 13° from c": 1.55, "at 34° from a": 1.71, "along b": 1.72}, "birefringence_at_long_wavelengths": 0.137, "birefringence_at_589_nm": 0.163, "abbe_number": 18, "onset_of_direct_absorption_at_1_per_μm_eV": 3.22, "onset_above_band_gap_eV": 0.04, "onset_of_direct_absorption_at_10_per_μm_eV": 3.39, "direct_absorption_at_589_nm_per_μm": 0, "efficiency_of_an_ideal_solar_cell_0.5_μm_thick_by_direct_absorption_percent": 2.6}, "ground_state": {"method": "r²SCAN+U", "program": "dft", "energy_above_hull_meV_per_atom": 85, "magnetic_order": "antiferromagnetic"}, "notes_on_the_results": {"notes": ["Every transition is moved up by 1.71 eV, which makes the least direct gap 3.18 eV, as in HSE06. That is also its band gap.", "The transition across r²SCAN+U's least direct gap, at the zone-boundary point k = (0, 1, 0), is forbidden or nearly so: its Kane energy 2|p|²/m is under 0.01 eV. No transition at that point up to 3.0 eV higher has a mean Kane energy of 1 eV.", "Some polarisation reaches 1 per μm at 3.20 eV, and at 3.30 eV all of them do, a spread of 0.11 eV. The first polarisation lies at 55° from a and the last at 31° from c, 87° apart.", "Up to 10 eV, the mean ε₂, smoothed by 0.1 eV, has 5 peaks, of which the lowest in energy and the most prominent are 0.83 at 3.4 eV, 1.1 at 4.3 eV, 1.2 at 6.4 eV and 1.4 at 8.0 eV.", "Sunlight (AM1.5G) offers 1.1 mA/cm² above the band gap of 3.18 eV, of which a film 500 nm thick on a mirror, with no reflection at its front, absorbs 1.0. With only the radiative loss of a perfect absorber with that gap, a film's efficiency would be 2.6%. That is as uncertain as the absorption near the edge.", "The shift exceeds the gap that it corrects, so the strength of the absorption near the edge is uncertain. Where that absorption is strong, the index is uncertain too, even at long wavelengths. In a magnet one shift for all transitions is crude, and those within an ion's own shell, which colour many such crystals, are missing.", "The remaining notes are on the crystal's structure and ground state.", "The crystal's structure is within 0.1 Å of space group C2/c.", "The crystal's relaxation began in space group C2/c with 18 atoms in the primitive cell, and didn't keep that symmetry.", "The crystal has moments on Cu, which has no U, and in our tests on such compounds the gap in r²SCAN+U was typically a third of HSE06's."]}, "run_times": {"this_property": ["HSE06 single point with band energies (18 atoms, 36 k-points, bands at 4 k-points, spin-polarised): 96 s on 16 vCPUs (AMD EPYC).", "r²SCAN+U single point with independent-particle optics (18 atoms, 200 k-points, 156 bands, k·p interpolation between the k-points, spin-polarised): 90 s on 16 vCPUs (AMD EPYC).", "r²SCAN+U single point with independent-particle optics (18 atoms, 200 k-points, 1 k-point for the optics, 33 empty bands, spin-polarised): 3.6 min on 16 vCPUs (AMD EPYC).", "Together these used 1.8 vCPU-hours."]}}